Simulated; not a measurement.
{"formula": "TcPt3", "space_group": "I4/mmm", "property": "Bader charges", "method": {"name": "r²SCAN, with Bader's analysis of the density", "program": "our DFT code", "known_error": "In our tests on over 100 crystals, our DFT code's and VASP's mean charges of an element differed by 0.01 e in the median, and by about 0.3 e at most, in perchlorates, where our DFT code's match a calculation with all the electrons."}, "notes": ["A Bader charge is not an oxidation state: in a salt it's usually smaller, and in an alloy it also counts how the atoms share the space.", "Our own script averages the atoms' charges, and gives any maximum of the density on a bond between two like atoms of a non-metal or metalloid to those atoms.", "Electrons between the atoms, as in an electride, count as an atom's unless the density has a maximum there.", "The values leave out spin–orbit coupling."], "caution": "The crystal's structure or ground state is in some doubt; see the notes after the results.", "values": {"mean_charges_e": {"Tc": 0.85, "Pt": -0.28}, "mean_basin_volumes_Å3": {"Tc": 12.9, "Pt": 15.7}}, "structure": {"cell": {"a": 3.893, "c": 7.913}, "sites": [["Tc", "2a", 0, 0, 0], ["Pt", "2b", 0, 0, 0.5], ["Pt", "4d", 0, 0.5, 0.25]], "relaxed_in": "r²SCAN", "starting_structure": "a calculated one from the Materials Project"}, "ground_state": {"method": "r²SCAN", "program": "our DFT code", "energy_above_hull_meV_per_atom": 54, "magnetic_order": "antiferromagnetic"}, "notes_on_the_results": {"notes": ["The remaining notes are on the crystal's structure and ground state.", "The crystal lies 54 meV per atom above another structure of this formula, one from Alexandria in space group P4/mmm.", "Only some starts reach its moments, and DFT often gives such a metal moments that the real one lacks, so this one's may not be real."]}, "run_times": {"this_property": ["Our DFT code, r²SCAN single point with Bader charges (8 atoms, 1,728 k-points, spin-polarised): 59 s on 16 vCPUs (Intel Xeon)."]}}